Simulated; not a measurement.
{"formula": "HfFeRuSi", "space_group": "F-43m", "property": "large polarons", "method": {"name": "r²SCAN, by Fröhlich's model and Feynman's solution of it, from the band masses, the Born charges and the vibrations at Γ", "program": "dft", "known_error": "In our tests on six simple semiconductors and halides, the electrons' coupling lay within 20% of the value that follows from measurements in five (listed by Devreese, arXiv:cond-mat/0004497) and was half of it in CuCl (whose measured phonon we took from memory), and holes, edges of d or f bands and compounds of Pb, Bi or Po weren't tested."}, "notes": ["Spin–orbit coupling is left out. Where an edge is made of the levels of Hf, other than s levels, it can change that carrier's mass severalfold, and the other values change with the mass.", "Masses are in electron masses, at the polar phonons' energy from each band edge, and α is the Fröhlich coupling. The model leaves out short-range forces, which can trap a carrier whatever its α.", "The remaining notes are on the crystal's structure and ground state.", "r²SCAN puts the magnetic metals Cr, Fe and Co too low in energy beside many of their compounds, so one that has been made can seem unstable, most of all where that element is among its competing phases.", "In an intermetallic compound, boride, carbide or silicide of a transition metal, the gap in r²SCAN can be too wide as well as too narrow."], "caution": "Some of these results are doubtful; see the notes after them.", "values": {"electron_frohlich_coupling": 0.415, "electron_polaron_binding_meV": 17, "electron_polaron_mass_m_e": 1.2, "hole_frohlich_coupling": 0.189, "hole_polaron_binding_meV": 7.7, "hole_polaron_mass_m_e": 0.31, "mean_longitudinal_polar_phonon_meV": 41}, "structure": {"cell": {"a": 6.019}, "sites": [["Hf", "4a", 0, 0, 0], ["Fe", "4c", 0.25, 0.25, 0.25], ["Ru", "4d", 0.75, 0.75, 0.75], ["Si", "4b", 0.5, 0.5, 0.5]], "relaxed_in": "r²SCAN", "starting_structure": "a calculated one from the Open Quantum Materials Database"}, "ground_state": {"method": "r²SCAN", "program": "dft", "energy_above_hull_meV_per_atom": 198, "magnetic_order": "none"}, "notes_on_the_results": {"notes": ["ε∞ is 25.26 and ε₀ is 49.0, and 1/ε∞ − 1/ε₀, as a mean over directions, is 0.0192. The longitudinal polar modes that screen most lie at about 42 meV.", "Electrons, at X: the conductivity mass is 1.1, and α uses ⟨√m⟩² = 1.4. Summed over the polar modes, α is 0.41, and with a mean phonon of 41 meV the length √(ħ/2mω) is 8.2 Å. The polaron is bound by 17.0 meV, and its mass is 1.2. With the band's anisotropy, the coupling adds to the polaron's mass, to first order, as α = 0.59 would in a round band. By direction and band, the masses run from about 0.60 to 40 or more, so one mass stands for them only roughly. Many carriers would lie further from the edge than the band was followed, so the conductivity mass and the polaron's mass are rough. At 0.84 Å⁻¹ from this edge the band is still within 0.05 eV of it, so these carriers' values are rough.", "Holes, at Γ: the conductivity mass is 0.30, and α uses ⟨√m⟩² = 0.29, over 3 bands. Summed over the polar modes, α is 0.19, and with a mean phonon of 41 meV the length √(ħ/2mω) is 18.0 Å. The polaron is bound by 7.7 meV, and its mass is 0.31. By direction and band, the masses run from about 0.14 to 0.45 or more, so one mass stands for them only roughly.", "Each band within 0.12 eV of an edge is calculated out to 0.4 Å⁻¹ from it, and interpolated smoothly between the calculated directions. The conductivity mass is from the carriers' mean squared speed in those bands, by Boltzmann's weights. Their kT is set to two fifths of the phonons' energy, so that a parabolic band's current would be carried at that energy.", "For the coupling and the range of masses, a band is taken as a parabola in each direction, which understates α and the polaron's mass where it flattens further out. Where it doesn't reach the phonons' energy, the parabola is fitted where it comes nearest to that, and is rough. In the coupling, a split-off band counts by its Boltzmann factor at 300 K, or is left out if it's over 0.04 eV away and flat in some direction. A polaron's mass is the conductivity mass times the factor that Feynman's whole solution gives for the ellipsoid that best fits its band.", "With so narrow a calculated gap, ε∞ and a light band's mass can be far off, and the polarons' values with them."]}, "run_times": {"this_property": ["r²SCAN DFPT Γ-point phonons, permittivity and Born charges with their ground state (4 atoms, 9×9×9 k-mesh, 12×12×12 k-mesh for the density and further k-points of its own for the field's response): 32 s on 4 vCPUs (AMD EPYC).", "r²SCAN single point with band energies, 2 runs (4 atoms, 432 k-points): 3 s (bands at 49 k-points) and 4 s (bands at 56 k-points) on 4 vCPUs (AMD EPYC).", "r²SCAN single point with band energies (4 atoms, 432 k-points, bands at 169 k-points): 15 s on 4 vCPUs (Intel Xeon).", "Together these used 3.6 vCPU-minutes."]}}